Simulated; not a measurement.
{"material": "amorphous SiO₂", "defect": "interstitial Br", "method": "These results are calculated by density functional theory, in the hybrid HSE06 unless a key names another functional. The film is modelled by 6 periodic cells, with no surface, which were chosen from 12 for a low energy, a wide gap and few dangling bonds. First the learned potential PET-MAD-S 1.6 quenched them from the melt at about 80 K/ps, with springs to keep hot anions from pairing. r²SCAN then aged each by keeping whichever of over 100 local disturbances lowered it, and r²SCAN+rVV10 relaxed it to zero stress. Plain r²SCAN then relaxed its atoms once more. Each site is a random hollow of a cell. The film only relaxes about the defect, and isn't melted or annealed with it, so an impurity that was there during growth may be bonded otherwise. The search can move the defect by a bond or more, and to another place at each charge. Our plane-wave PAW DFT code relaxed each charge at fixed volume and spin, first in r²SCAN (500 eV) from distorted starts and from the neighbouring charges' structures, and then in HSE06 (450 eV) from the best of those, at the k-point (¼, ¼, ¼), with Γ too for the band edges. Spin–orbit coupling and zero-point motion are left out. Charged cells have Kumagai and Oba's correction, and vertical levels that of Gake et al., both in our own code, with the film's dielectric constants from perturbation theory in r²SCAN, at Γ in one to three of its cells.", "known_error": "In our tests, mostly on vacancies, H and main-group guests in oxides and nitrides, a site's thermodynamic level in HSE06 moved by 0.05 eV in VASP at the same structures (root mean square), by 0.2 in a cell four times as large, and by 0.2 with 60% more starts, which moved a mean of six sites by 0.1. Most hardly moved, and a few by 1 eV or more. Those starts moved HSE06's vertical levels by 0.4 eV, and formation energies in both HSE06 and r²SCAN by 0.2, apart from two sites in Si₃N₄. Where we compared them, HSE06's gaps of such cells lay from about 1.5 eV under measured ones (SiO₂ and AlN) to about 1 over (Nb₂O₅), so whether a level near an edge is in a real film's gap isn't settled.", "check_against_measurements": "In HSE06, eleven vertical levels in amorphous oxides were 0.9 eV from measured absorption, photoemission and detrapping energies (root mean square), which misses our bar of 0.6, though an absorption also has the attraction that these leave out. The error in a change was 1.2 eV, against 2.1 for predicting none. HSE06's thermodynamic levels in two silicate glasses failed against redox potentials in melts: under 80% of pairs were in order, and changes were worse than predicting none. A melt compensates each charge and these cells don't, and the errors follow the defect's charge, by about 1 eV for each unit.", "warnings": ["Some of these results are doubtful; see the notes after them."], "definitions": "A level is the Fermi level at which two relaxed charges are equal in energy, whatever barrier lies between them. A vertical level keeps the atoms of its first charge, and has no attraction between electron and hole. Each method's edges are its own highest filled and lowest empty levels of the same cell with nothing added. They can be tail states, and they and the film's own traps can lie on the miscoordinated atoms that a fast quench leaves. U is the level at which a charge gains an electron less that at which it loses one. It is given only at sites where every carrier is on or beside the defect, so its mean needn't be the difference of the mean levels. A carrier counts as spread if under about half of it lies in a sphere of 15 atoms' volume. So small a cell can't hold a shallow, hydrogen-like state. A state with no unpaired electron is spin-restricted. Each method has its own state of each charge, which is the lowest that it found, except that one with a spread carrier has to be 0.7 eV lower to count, and one with a carrier trapped elsewhere 0.5 eV. Charges that weren't tried can be lower, as the film itself can trap further carriers. A bond is any contact within 0.45 Å of the covalent radii's sum that no third atom bridges at over 80°. Formation energies have the Fermi level at the method's own valence edge, and exchange atoms with solid Br₂. They leave out what the glass itself gained, where undoing the defect shows a gain. An atom's spin or share is that in its Voronoi cell.", "charges_tried": ["+1", "0", "−1"], "site": "5 of 6", "place_angstrom": [5.24, 2.21, 3.44], "the_host_cells_atoms_by_number_of_bonds_in_r2scan": {"O": {"2": 72}, "Si": {"4": 36}}, "structure_before_relaxing_made_from_the_r2scan_host": {"lattice_angstrom": [[11.877, -0.06, -0.297], [-0.068, 11.385, -0.465], [-0.317, -0.476, 11.243]], "positions_angstrom": {"O1": [5.76, 6.25, 10.24], "O2": [6.48, -0.36, 7.38], "O3": [9.84, 4.15, 0.96], "O4": [4.8, 6.81, 7.69], "O5": [5.25, 3.54, -0.12], "O6": [11.4, 9.49, 7.95], "O7": [1.22, 1.02, 10.57], "O8": [0.94, 4.47, 8.99], "O9": [3.06, 2.71, 9.34], "O10": [4.76, 6.53, 3.7], "O11": [6.75, 5.13, 1.15], "O12": [8.39, 1.08, 6.36], "O13": [3.46, 5.29, 9.33], "O14": [11.2, 0.19, 5.59], "O15": [4.84, 10.05, 8.8], "O16": [8.43, 9.53, -0.23], "O17": [0.31, 7.93, 6.27], "O18": [10.52, 5.15, 7.31], "O19": [1.69, 4.62, 3.09], "O20": [1.73, 10.85, 5.32], "O21": [11.64, 9.66, 3.37], "O22": [7.74, 4.56, 10.16], "O23": [7.79, 10.16, 4.8], "O24": [3.38, 1.71, 6.04], "O25": [1.14, 8.69, 1.66], "O26": [3.09, -0.08, 7.99], "O27": [7.16, 10.96, 9.42], "O28": [11.54, 10.78, 1.01], "O29": [11.13, 3.67, 3.34], "O30": [5.88, 9.14, 3.41], "O31": [1.48, 3.14, 5.09], "O32": [8.21, 7.13, 0.59], "O33": [2.55, 6.49, 1.58], "O34": [5.38, 1.32, 9.15], "O35": [4.0, 4.14, 4.92], "O36": [0.9, 0.68, 3.74], "O37": [10.39, 8.42, 1.27], "O38": [9.08, 2.22, 2.79], "O39": [0.43, 2.06, 1.6], "O40": [10.5, 5.2, 9.89], "O41": [5.85, 4.47, 8.34], "O42": [8.43, 3.48, 5.41], "O43": [0.14, 6.98, 8.76], "O44": [8.76, 6.06, 5.4], "O45": [2.18, 11.55, 1.0], "O46": [9.72, 10.61, 9.69], "O47": [0.37, 5.49, 5.24], "O48": [2.37, 10.06, 9.78], "O49": [11.27, 2.87, 10.47], "O50": [2.61, 6.65, 6.09], "O51": [4.87, 4.12, 2.52], "O52": [2.78, 4.05, 7.15], "O53": [8.74, 4.79, 3.16], "O54": [9.83, 7.63, 7.18], "O55": [2.08, 3.88, 0.6], "O56": [8.58, 0.67, 0.89], "O57": [3.46, 8.61, 2.96], "O58": [8.94, 10.24, 7.17], "O59": [8.21, 9.15, 2.38], "O60": [2.93, 8.65, 7.65], "O61": [7.23, 0.16, 3.11], "O62": [4.5, 8.36, 5.51], "O63": [6.49, 4.88, 4.53], "O64": [12.04, 5.45, 0.88], "O65": [10.86, 0.6, 8.24], "O66": [10.53, 2.55, 6.63], "O67": [8.22, 3.13, 7.99], "O68": [8.02, 5.79, 7.86], "O69": [1.38, 7.4, 3.87], "O70": [1.12, 1.52, 7.31], "O71": [4.06, 1.26, -0.15], "O72": [6.72, 2.42, 1.75], "Si73": [2.38, 0.64, 6.76], "Si74": [1.17, 6.89, 5.38], "Si75": [8.08, 4.83, 4.62], "Si76": [5.0, 4.93, 3.92], "Si77": [8.91, 2.57, 6.63], "Si78": [0.38, 11.02, 4.43], "Si79": [1.68, 5.13, 1.58], "Si80": [2.34, -0.01, 11.17], "Si81": [4.96, 5.73, 8.9], "Si82": [11.41, 1.22, 6.86], "Si83": [0.97, 2.71, 0.21], "Si84": [2.16, 7.78, 2.51], "Si85": [0.64, 4.23, 4.26], "Si86": [2.52, 4.12, 8.73], "Si87": [3.27, 9.99, 8.44], "Si88": [7.87, 1.35, 2.16], "Si89": [11.62, 9.34, 1.76], "Si90": [11.41, 7.98, 7.39], "Si91": [5.91, 3.77, 1.33], "Si92": [10.19, 10.55, 8.15], "Si93": [8.62, 11.03, -0.79], "Si94": [7.47, 4.44, 8.57], "Si95": [5.99, -0.18, 8.91], "Si96": [4.7, 8.15, 3.91], "Si97": [9.28, 6.15, 6.92], "Si98": [3.75, 7.59, 6.74], "Si99": [-0.37, 5.43, 8.9], "Si100": [9.73, 3.69, 2.53], "Si101": [0.83, 0.6, 2.14], "Si102": [4.27, 1.99, 10.14], "Si103": [7.25, 6.03, -0.09], "Si104": [7.87, 10.96, 6.2], "Si105": [8.8, 8.56, 1.0], "Si106": [10.65, 4.21, 11.17], "Si107": [7.23, 10.04, 3.3], "Si108": [2.95, 3.27, 5.77], "Br109": [5.24, 2.21, 3.44]}}, "gap_in_hse06_ev": 7.45, "gap_in_r2scan_ev": 6.3, "levels": [{"charges": "+1/0", "above_valence_edge_in_hse06_ev": 1.75, "below_conduction_edge_in_hse06_ev": 5.7, "above_valence_edge_in_r2scan_ev": 0.82}, {"charges": "0/−1", "above_valence_edge_in_hse06_ev": 3.73, "below_conduction_edge_in_hse06_ev": 3.72, "above_valence_edge_in_r2scan_ev": 2.88}], "vertical_levels": [{"from_charge": "+1", "to_charge": "0", "above_valence_edge_in_hse06_ev": 4.48, "below_conduction_edge_in_hse06_ev": 2.97}, {"from_charge": "0", "to_charge": "+1", "above_valence_edge_in_hse06_ev": -0.05, "below_conduction_edge_in_hse06_ev": 7.5, "notes_on_hse06": ["Here it lies within the valence band."]}, {"from_charge": "0", "to_charge": "−1", "above_valence_edge_in_hse06_ev": 5.23, "below_conduction_edge_in_hse06_ev": 2.22}, {"from_charge": "−1", "to_charge": "0", "above_valence_edge_in_hse06_ev": 1.98, "below_conduction_edge_in_hse06_ev": 5.47}], "u_by_charge_in_hse06_ev": {"0": 1.98}, "states_in_hse06": [{"charge": "+1", "unpaired_electrons": 0, "carriers": "on or beside the defect", "lowest_of_the_charges_tried_at_fermi_levels": "below 1.75 eV", "formation_energy_in_r2scan_ev": 0.36, "correction_included_in_hse06_ev": 0.62, "bonds_of_the_added_Br": "O at 1.91 Å", "new_bonds_between_anions": ["O61–Br109 at 1.91 Å"], "other_minima": [{"uncorrected_energy_over_this_in_hse06_ev": 1.03, "unpaired_electrons": 2}], "unpaired_electrons_tried_in_either_method": [0, 2], "starts": {"HSE06": 2, "r²SCAN": 26}, "largest_force_ev_per_angstrom": 0.039, "relaxed_positions_of_atoms_that_moved_over_0.15_angstrom": {"O32": [8.1, 7.19, 0.69], "O56": [8.49, 0.48, 1.03], "O59": [8.2, 9.4, 2.26], "O61": [6.99, 0.26, 3.21], "Br109": [5.53, 0.94, 4.23]}}, {"charge": "0", "unpaired_electrons": 1, "carriers": "on or beside the defect", "lowest_of_the_charges_tried_at_fermi_levels": "above 1.75 eV and below 3.73 eV", "formation_energy_in_r2scan_ev": 1.18, "bonds_of_the_added_Br": "none", "atoms_with_most_spin": [{"atom": "Br109", "spin": 0.83}], "unpaired_electrons_tried_in_either_method": [1], "starts": {"HSE06": 1, "r²SCAN": 25}, "largest_force_ev_per_angstrom": 0.032, "relaxed_positions_of_atoms_that_moved_over_0.15_angstrom": {"Br109": [4.79, 0.86, 4.13]}}, {"charge": "−1", "unpaired_electrons": 0, "lowest_of_the_charges_tried_at_fermi_levels": "above 3.73 eV", "formation_energy_in_r2scan_ev": 4.06, "correction_included_in_hse06_ev": 0.28, "bonds_of_the_added_Br": "Si at 2.38 Å", "unpaired_electrons_tried_in_either_method": [0], "starts": {"HSE06": 1, "r²SCAN": 16}, "largest_force_ev_per_angstrom": 0.022, "relaxed_positions_of_atoms_that_moved_over_0.15_angstrom": {"O10": [4.56, 6.39, 3.77], "O29": [11.19, 3.8, 3.28], "O30": [6.08, 8.65, 3.45], "O35": [4.07, 3.99, 4.94], "O38": [9.27, 2.28, 2.69], "O56": [8.72, 0.84, 0.71], "O61": [7.66, 0.19, 3.03], "O72": [6.89, 2.47, 1.71], "Si88": [8.06, 1.39, 2.08], "Si107": [7.0, 10.1, 3.26], "Br109": [5.04, -0.06, 3.9]}}], "notes_on_the_results": {"warnings": ["HSE06 often shares a hole between two O in silica, as at five of our six sites of Al there, where spin resonance finds it on one."]}}